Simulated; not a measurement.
{"material": "amorphous N₅₀Si₄₀H₁₀ at 2.869 g/cm³", "nominal_atomic_percent": {"H": 10.0, "N": 50.0, "Si": 40.0}, "how_its_cells_were_made": "Learned potentials (NEPs) cooled 6 melts of about 110 atoms (starting temperature 4000 K) at 8.8 to 35 K/ps, at the stated density. Of several coolings of each, the amorphous one of lowest energy was annealed by the learned potential PET-MAD. The amorphous ones were 3 from NEP89 and 3 from the NEP fitted to PBEsol. VASP, in r²SCAN+rVV10 without spin, then relaxed each glass's atoms at 0 K. Springs hindered gas molecules from forming while it was hot. The density is an input. So fast a quench leaves far more dangling bonds than a real film has, and the composition may really crystallise or unmix.", "cell": "Number 3 of 6. One cell's values scatter about the glass's.", "atoms_in_the_cell": {"H": 11, "N": 55, "Si": 44}, "structure": {"method": "A learned potential's quench, last relaxed in r²SCAN+rVV10 by our DFT code.", "cubic_cell_side_angstrom": 10.53, "positions_angstrom": {"H": [[3.99, 6.78, 3.08], [6.53, 3.38, 5.48], [9.67, 5.76, 5.96], [8.17, 4.22, 5.94], [8.77, 7.06, 7.33], [9.42, 3.12, 7.01], [4.43, 4.7, 4.49], [1.5, 9.4, 5.41], [6.77, 8.06, 4.81], [0.91, 3.52, 6.06], [1.43, 1.21, 5.06]], "N": [[6.76, 6.45, 10.06], [9.57, 0.34, 3.4], [4.73, 2.2, 4.06], [2.0, 9.61, 7.76], [10.25, 0.69, 7.86], [9.78, 7.95, 3.54], [9.85, 5.33, 3.33], [2.81, 6.13, 0.34], [7.95, 6.45, 7.37], [7.19, 0.87, 4.89], [2.71, 4.16, 2.78], [6.77, 4.26, 8.42], [1.59, 0.15, 1.98], [4.07, 0.51, 6.31], [3.77, 9.88, 3.79], [7.44, 6.86, 2.14], [5.8, 5.72, 6.31], [8.17, 2.21, 9.22], [8.65, 3.7, 1.14], [6.07, 2.95, 0.38], [2.16, 6.94, 7.9], [9.38, 5.89, 9.55], [4.31, 0.75, 0.89], [9.95, 8.47, 8.22], [6.86, 0.14, 10.18], [0.8, 7.86, 10.15], [5.86, 4.6, 2.64], [3.02, 3.24, 0.18], [0.38, 2.7, 2.66], [6.3, 8.97, 4.78], [1.93, 7.95, 2.48], [3.68, 8.19, 5.98], [7.22, 10.39, 2.06], [2.37, 2.01, 7.87], [0.62, 4.77, 0.94], [7.47, 10.26, 7.52], [0.48, 3.66, 5.14], [1.58, 4.52, 8.91], [5.64, 8.65, 0.74], [8.98, 9.49, 5.76], [4.32, 5.33, 8.76], [1.33, 6.52, 5.04], [4.83, 7.11, 3.55], [1.09, 9.29, 4.48], [5.48, 1.72, 8.41], [10.46, 2.96, 9.56], [3.02, 9.0, 0.22], [2.16, 1.54, 4.43], [7.35, 2.46, 3.06], [8.55, 8.54, 0.24], [7.51, 6.3, 4.45], [1.73, 0.97, 9.97], [4.36, 3.47, 6.74], [4.74, 9.64, 8.56], [9.51, 0.91, 0.81]], "Si": [[3.74, 0.92, 4.64], [9.14, 2.4, 0.08], [1.44, 0.59, 8.32], [5.81, 10.36, 1.02], [0.91, 7.59, 3.81], [1.71, 3.17, 3.95], [3.38, 4.34, 5.54], [5.3, 4.65, 7.52], [2.34, 4.58, 1.12], [4.48, 8.58, 9.97], [8.23, 10.25, 0.62], [7.89, 0.84, 3.29], [0.14, 4.74, 9.81], [2.09, 7.65, 0.76], [5.29, 6.69, 9.14], [9.68, 7.68, 9.79], [3.68, 9.53, 7.15], [6.99, 3.52, 1.76], [8.7, 6.66, 3.28], [2.72, 5.75, 9.09], [7.45, 5.49, 5.94], [6.21, 7.34, 7.14], [2.65, 0.14, 0.57], [4.05, 1.94, 7.38], [1.17, 8.24, 8.45], [9.52, 2.24, 8.18], [9.84, 9.49, 4.33], [6.18, 0.12, 8.62], [4.44, 2.52, 0.92], [7.28, 9.97, 5.79], [1.92, 2.77, 9.44], [2.73, 6.65, 6.22], [6.24, 6.18, 3.23], [4.4, 3.58, 2.95], [2.23, 9.6, 3.11], [0.06, 5.27, 4.93], [7.76, 5.62, 8.93], [10.08, 4.1, 2.11], [0.1, 1.06, 2.2], [7.08, 7.65, 0.7], [6.39, 2.32, 4.5], [9.21, 9.85, 7.44], [6.57, 2.78, 9.26], [4.66, 8.54, 4.51]]}}, "density": {"method": "It's an input.", "g_per_cm3": 2.87}, "pressure": {"method": "The static pressure at that density, in r²SCAN+rVV10 by our DFT code.", "known_error": "It was within 1.5 GPa of VASP's in 19 films. It depends on the quench, and isn't a prediction of a deposited film's stress.", "gpa": 0.1}, "thermal_conductivity": {"method": "Calculated by the harmonic theory of Allen and Feldman, in r²SCAN+rVV10 without spin, by our plane-wave PAW DFT code. That relaxed the cell's atoms again at its volume, to 0.003 eV/Å, and found its force constants by perturbation theory, at 500 eV and the k-point (¼, ¼, ¼). They were interpolated to 4×4×4 wavevectors, with the long-ranged forces of the Born charges. A mode's diffusivity sums its couplings to the others by the heat flux, and we gave that sum's delta function a Gaussian's standard deviation of 1.8 meV, which is four spacings of the lower half of the modes. The modes have Bose–Einstein statistics, and the structure is frozen at every temperature. Anharmonicity, the long free paths of sound waves, any electrons' heat and a film's interfaces are left out.", "known_error": "It failed its check, and can read far too low. For 17 films of silicon nitride, silicon and carbon at room temperature, it gave a median 0.7 of the measured value, and 0.4 to 1.0 for eight in ten. It told them apart no better than one constant does. Hydrogenated silicon came out at a third of the measured value, and a bulk diamond-like carbon at under a tenth. Three carbon films read 0.8 to 1.5 at room temperature, and 0.4 to 0.9 at 100 K.", "cautions": ["Some of these results are doubtful; see the notes after them."], "at_300_k_w_per_m_k": 1.27, "along_x_y_and_z_at_300_k_w_per_m_k": [1.44, 1.27, 1.1], "by_temperature_w_per_m_k": {"100 K": 0.458, "150 K": 0.747, "200 K": 0.972, "250 K": 1.14, "300 K": 1.27, "400 K": 1.44, "500 K": 1.55, "600 K": 1.62}, "notes_on_the_results": {"cautions": ["In this cell, halving or doubling the Gaussian changes the value at 100 K by 17%."]}}, "dielectric_response": {"method": "Perturbation theory in r²SCAN+rVV10 by our DFT code, on a shifted 2×2×2 mesh, with the ions' part from the harmonic modes at Γ. One soft mode can dominate that part in a cell.", "known_error": "These weren't checked against measurements, and defect levels in a quenched cell's gap can inflate them. In 16 cells the electronic constant was a median 7% above that of a method in VASP, and the static one 11%.", "electronic_dielectric_constant": 4.34, "static_dielectric_constant": 8.39, "mean_born_charges_e": {"H": 0.0, "N": -2.47, "Si": 3.09}}, "run_times": ["r²SCAN+rVV10 relaxation, perturbation theory with a field and Allen–Feldman sums in our DFT code (110 atoms): 475 s on 16 vCPUs (AMD EPYC)."]}